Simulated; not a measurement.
{"formula": "Ca2Mn2Si4O11(OH)4·2H2O", "space_group": "C2", "property": "orbital make-up of the electronic states", "method": {"name": "r²SCAN+U (U = 1.7 eV on Mn), with Löwdin's projections of the states", "program": "our DFT code", "known_error": "In our tests on eleven compounds of Cr to Ni, VASP's U, which acts on other orbitals than our DFT code's, gave the d states 1 to 9 points more of the valence edge, in one made the lowest empty state another band's, and moved the d states' centre up by up to 0.4 eV and the anion's p down by up to 0.6 in the five where those were compared, while another choice of orbitals often changes a share by 10 to 60% of itself."}, "notes": ["Our DFT code projects the states on free atoms' orbitals, made orthogonal by Löwdin's method, and our own script averages over energy, so counts and shares are approximate.", "A shell's centre is the mean energy of the middle 80% of its filled states, over all its element's atoms, and its marks are the means around their 10% and 90% points. Its count includes its share of the bonds, so a formally empty shell has one too.", "What a shell has below the lowest energy that is counted, as in the 2s bands of N, O and F, is left out, so its count can be short.", "Energies are from the valence-band top, and states are counted down to −12 eV. A shell may have gaps between its marks, so its centre is a mean and needn't be a level. Weight in a distant band can pull a mark far out, and the centre too.", "The U lowers the filled states of the shell that it acts on and raises the empty ones, so these figures depend on its size.", "The shares of the highest filled and the lowest empty state are means over any states that are degenerate with them. Those within 0.3 eV can differ, since a flatter band nearby can outweigh that state.", "The rest of the states lies in shells that aren't named, such as most elements' outer s, or in no orbital, as between the atoms. Most metals' empty p shells aren't projected on, so their neighbours' counts and shares take in part of that weight.", "The empty d shell of Ca is projected on for the shares, and not for the counts.", "The d shell of Ca is wide enough to take in part of the neighbours' states, so its weight in the filled states can be too high.", "The remaining notes are on the crystal's structure and ground state.", "In our tests on oxides, the gap in r²SCAN with a U missed measured ones by 0.5 eV on average, and was about as often too wide as too narrow.", "r²SCAN+U can choose the wrong magnetic order, or give one to a crystal that really has none."], "caution": "The crystal's structure or ground state is in some doubt; see the notes after the results.", "structure": {"cell": {"a": 9.089, "b": 6.194, "c": 11.987, "beta": 90.89}, "sites": [["Ca", "4c", 0.2006, 0, 0.7538], ["Mn", "4c", 0.2489, 0.7571, 0.4984], ["H", "4c", 0.1148, 0.01, 0.3747], ["H", "4c", 0.0869, 0.8563, 0.1875], ["H", "4c", 0.1283, 0.095, 0.1743], ["H", "4c", 0.2199, 0.253, 0.9817], ["Si", "4c", 0.0348, 0.5069, 0.6522], ["Si", "4c", 0.1054, 0.5244, 0.8951], ["O", "2a", 0, 0.5618, 0], ["O", "4c", 0.0088, 0.5161, 0.2124], ["O", "4c", 0.0601, -0.0026, 0.2148], ["O", "4c", 0.1273, 0.5027, 0.4046], ["O", "4c", 0.1282, 0.7249, 0.629], ["O", "4c", 0.1393, 0.009, 0.4541], ["O", "4c", 0.1324, 0.2906, 0.6347], ["O", "4c", 0.1853, 0.2844, 0.9035], ["O", "4c", 0.2237, 0.7144, 0.8852]], "relaxed_in": "r²SCAN+U (U = 1.7 eV on Mn)", "starting_structure": "a calculated one from the Materials Project"}, "values": {"filled_shells": {"Mn 3d": {"electrons_per_atom": 4.9, "centre_eV": -3.87, "lower_mark_eV": -6.3, "upper_mark_eV": -1.2}, "H 1s": {"electrons_per_atom": 0.3, "centre_eV": -7.98, "lower_mark_eV": -8.9, "upper_mark_eV": -5.4}, "Si 3p": {"electrons_per_atom": 0.9, "centre_eV": -5.79, "lower_mark_eV": -8.5, "upper_mark_eV": -3.2}, "O 2p": {"electrons_per_atom": 5.1, "centre_eV": -4.27, "lower_mark_eV": -7.8, "upper_mark_eV": -2.1}}, "shares_within_0.3_eV_of_the_valence_band_top_percent": {"O 2p": 56, "Mn 3d": 40, "Si 3p": 1, "the rest": 3}, "shares_within_0.3_eV_of_the_conduction_band_bottom_percent": {"Mn 3d": 56, "O 2p": 34, "Si 3p": 1, "the rest": 7}, "shares_of_the_highest_filled_state_percent": {"O 2p": 60, "Mn 3d": 37, "the rest": 2}, "shares_of_the_lowest_empty_state_percent": {"Mn 3d": 58, "O 2p": 31, "Si 3p": 1, "H 1s": 1, "the rest": 8}, "other_spins_edge_below_the_valence_band_top_eV": 1.42, "other_spins_edge_above_the_conduction_band_bottom_eV": 1.51, "top_and_bottom_have_opposite_spins": false}, "ground_state": {"method": "r²SCAN+U", "program": "our DFT code", "energy_above_hull_meV_per_atom": 15, "magnetic_order": "ferromagnetic", "kind_of_order_is_decided_in_this_method": false}, "notes_on_the_results": {"notes": ["The remaining notes are on the crystal's structure and ground state.", "The magnetic order is undecided, since the lowest states are too close to rank with confidence.", "The gap depends on the order: in r²SCAN+U and on the same k-points, another state, with opposed spins and no net moment, has a gap that is 0.15 eV wider.", "The electrons with a U may settle in several states, and this is the lowest that a search found in this cell."]}, "run_times": {"this_property": ["Our DFT code, r²SCAN+U single point with density of states, 2 runs (33 atoms, 75 k-points, 605-point k-mesh for the density of states, spin-polarised): 3.6 min each on 16 vCPUs (AMD EPYC).", "Of these, the runs added for the analysis of the shells (methods run: r²SCAN+U) used 57 vCPU-minutes.", "Of these, the runs added for the analysis of the band edges (methods run: r²SCAN+U) used 57 vCPU-minutes.", "A calculation may also rest on runs that weren't added for it."]}}